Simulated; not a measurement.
{"formula": "RbIF2", "space_group": "R-3m", "property": "relaxed structure and formation energy", "method": {"name": "r²SCAN", "program": "dft", "known_error": "On oxides and halides in our tests, it missed measured formation enthalpies by 0.07 eV per atom and volumes by 1% on average. Its competing phases and elements may have used any of our builds. Put on one zero, their energies agreed within 0.13 meV per atom in nine of ten, but about one magnetic run in fifty ended in another state."}, "notes": ["The values with spin–orbit coupling rest on a further run, with no atom moved. All the others leave it out.", "The hull is built from a list of measured and predicted phases of these elements, in the same method. Most of those were relaxed by a learned potential and then loosely by DFT, which in a few left the potential's cell as it was.", "The formation energy is relative to bcc Rb, solid I₂ and F₂ molecules.", "Our list of phases has no other structure of this formula, so none was compared.", "The gap of a halide in r²SCAN is typically 25 to 35% too narrow, by our tests.", "With spin–orbit coupling a gap in r²SCAN is usually too narrow, so it needn't be nearer the real one than the gap without."], "values": {"formation_energy_eV_per_atom": -1.986, "energy_above_hull_meV_per_atom": 25, "cohesive_energy_eV_per_atom": 2.93, "band_gap_eV": 2.55, "gap_is_direct": false, "least_direct_gap_eV": 2.6, "density_g_per_cm3": 3.61, "volume_Å3_per_atom": 28.79, "magnetic_order": "none", "formation_energy_with_spin_orbit_eV_per_atom": -1.989, "band_gap_with_spin_orbit_eV": 2.28, "least_direct_gap_with_spin_orbit_eV": 2.32, "dimensions_of_bonding": 3, "is_polar": false, "nearest_neighbours_Å": {"I–F": 2.11, "Rb–F": 2.86}, "neighbours": {"Rb": "6 F at 2.86 Å", "I": "2 F at 2.11 Å (180° apart)", "F": "1 I at 2.11 Å and 3 Rb at 2.86 Å"}, "lowest_mixture_of_other_formulas": [{"formula": "Rb3IF8", "space_group": "P6_3mc", "share_of_atoms": 0.75, "formation_energy_eV_per_atom": -2.378, "structure_is_by_analogy": true}, {"formula": "RbI3", "space_group": "Pnma", "share_of_atoms": 0.25, "formation_energy_eV_per_atom": -0.909, "structure_is_from": "the Materials Project"}], "energy_above_that_mixture_meV_per_atom": 25}, "structure": {"cell": {"a": 4.668, "c": 18.312}, "sites": [["Rb", "3a", 0, 0, 0], ["I", "3b", 0, 0, 0.5], ["F", "6c", 0, 0, 0.3849]], "relaxed_in": "r²SCAN", "before_relaxation": {"source": "a calculated one from the Open Quantum Materials Database", "space_group": "R-3m", "cell": {"a": 4.395, "c": 19.137}, "sites": [["Rb", "3a", 0, 0, 0], ["I", "3b", 0, 0, 0.5], ["F", "6c", 0, 0, 0.3894]]}}, "notes_on_the_results": {"notes": ["DFT reaches this structure both by itself and after a learned potential has taken the relaxation's first steps. No distortion of lower symmetry was looked for, except any that an order of spins or orbitals brings, so the crystal may be unstable against one.", "No moments survive from a start with parallel spins.", "The band gap is indirect, from Γ to the zone-boundary point k = (0, 0, 1.5). The least direct gap lies at the zone-boundary point k = (0, 0, 1.5). Here k is in the reciprocal axes of the conventional cell."]}, "run_times": {"relaxation_and_ground_state": ["The learned potential PET-MAD, first guess at the structure, which DFT may not use (4 atoms): 18 s on 4 vCPUs (Intel Xeon).", "r²SCAN single point, 4 runs (4 atoms): from 3 s (108 k-points) to 7 s (108 k-points, spin-polarised) on 4 vCPUs (Intel Xeon), summing to 20 s.", "r²SCAN relaxation, 3 runs (4 atoms): from 6 s (108 k-points, 2 steps) to 8 s (108 k-points, 6 steps) on 4 vCPUs (Intel Xeon), summing to 21 s.", "r²SCAN single point with band energies, 3 runs (4 atoms, 108 k-points): from 3 s (bands at 13 k-points) to 8 s (bands at 68 k-points) on 4 vCPUs (Intel Xeon), summing to 16 s.", "r²SCAN+SOC single point with band energies (4 atoms, 108 k-points, bands at 9 k-points): 5 s on 4 vCPUs (Intel Xeon).", "r²SCAN+SOC single point with band energies (4 atoms, 108 k-points, with a search for the band edges over many further k-points): 5 s on 16 vCPUs (Intel Xeon).", "Together these used 6.7 vCPU-minutes."]}}